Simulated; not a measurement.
{"material": "amorphous Si₀.₈Sn₀.₂O₂ on 4H-SiC", "family": "amorphous insulators on GaN and silicon carbide", "design": {"channel": "4H-SiC", "host": "Si", "guest": "Sn", "share": 0.2, "nitrogen": 0}, "what": "one periodic stack of amorphous Si₀.₈Sn₀.₂O₂ and 4H-SiC(0001), with two interfaces", "formula": "Sn7C120H24O82Si148", "method": "Quenched from the melt with the learned potential PET-MAD, and partly relaxed in r²SCAN with the channel's inner planes held. The barriers use this stack's line-up, HSE06 edges for the channel, and dielectric-dependent PBE0 edges for the vibrating glass. The channel is two mirrored halves, whose backs are capped with hydrogen and face each other across a gap.", "check_against_measurements": {"summary": "Barriers for holes were compared with 18 photoemission values from three groups, mostly of simple oxides on GaN. A change of insulator within one group's values was 0.63 eV off, against 1.03 eV for predicting no change, but among the metal oxides alone it was hardly better than predicting no change. Barriers for electrons failed the same check (1.6 eV off, no better than no change), and oxynitrides, the interface's own dipole and the other properties are unchecked.", "properties": {"barrier for holes": {"bar": "missed, with an error in a change of 0.63 eV, where 0.5 was allowed and predicting no change gives 1.03", "least_change_taken_as_resolved": "0.65 eV"}}, "failed": {"barrier for electrons": "an error in a change of 1.63 eV, against a bar of 0.50 and 1.60 for predicting no change"}}, "known_limit": "Against 12 measured cases on GaN and SiC, ten of this method's conduction edges were within about 0.8 eV, as often high as low. MgO's was about 3 eV too low, and that of an oxide of Al and Ti 1.5 eV too high. So a change in the barrier for electrons between insulators was no better than predicting none.", "caveats": ["By our own rule, a cell is partly crystallised if its cations' strongest Bragg peak is over half a perfect crystal's. Glassy ones have 0.15 to 0.4 of it, and some lie between.", "The hybrid's gaps of these glasses can miss those of real films by about 2 eV either way. Silica's is 9.9 eV against a measured 8.9 (Afanas'ev and Stesmans, 2000), and MgO's barriers on GaN are 2.3 eV for holes and 0.1 for electrons, against a measured 1.2 and 2.8 (Supardan and colleagues, 2019)."], "against_photoemission": "This very pair wasn't compared. In the check's SiO₂ on 4H-SiC, the insulator's conduction edge over the channel's valence edge is 0.13 eV above one group's measured value, and the barrier for holes is 0.88 eV above one group's measured value. This design may miss by another amount.", "quench_ps": 13.8, "partly_crystallised": false, "strongest_bragg_peak_of_the_cations": 0.192, "barriers_ev": {"electrons": 0.661, "holes": 3.54}, "r2scan_gap_at_one_k_point_ev": 0.034, "largest_force_left_ev_angstrom": 0.172, "structure_from_learned_potential": {"lattice_angstrom": [[9.228, 5.328, 0.0], [-9.228, 5.328, 0.0], [0.0, 0.0, 47.982]], "sites_fractional": [["Si", 0.0055, 0.5011, 0.5729], ["Si", 0.1651, 0.8353, 0.5711], ["Si", 0.9997, 0.0037, 0.5687], ["Si", 0.1687, 0.3295, 0.5726], ["Si", 0.3348, 0.6679, 0.5705], ["Si", 0.3394, 0.1727, 0.5709], ["Si", 0.4993, 0.4958, 0.5708], ["Si", 0.6614, 0.8358, 0.5721], ["Si", 0.5026, 0.0063, 0.57], ["Si", 0.6667, 0.3371, 0.5704], ["Si", 0.8398, 0.6756, 0.5727], ["Si", 0.8368, 0.172, 0.5703], ["C", 0.1677, 0.6684, 0.5583], ["C", 0.3334, 0.0021, 0.5582], ["C", 0.1709, 0.1679, 0.5571], ["C", 0.3337, 0.4998, 0.5582], ["C", 0.4989, 0.8366, 0.5572], ["C", 0.5021, 0.3345, 0.5559], ["C", 0.6679, 0.6693, 0.5596], ["C", 0.8287, 0.0005, 0.5575], ["C", 0.6697, 0.1716, 0.5572], ["C", 0.838, 0.5047, 0.5595], ["C", 0.001, 0.8361, 0.5567], ["C", 0.0049, 0.3365, 0.558], ["Si", 0.1664, 0.6665, 0.5191], ["Si", 0.3328, 0.0003, 0.5189], ["Si", 0.168, 0.1673, 0.5185], ["Si", 0.3329, 0.4993, 0.5191], ["Si", 0.4999, 0.8339, 0.5185], ["Si", 0.5, 0.3333, 0.518], ["Si", 0.6672, 0.6673, 0.5196], ["Si", 0.8317, 0.9997, 0.5186], ["Si", 0.6673, 0.1676, 0.5185], ["Si", 0.8345, 0.5011, 0.5196], ["Si", 1.0, 0.8333, 0.5184], ["Si", 0.0013, 0.3343, 0.5191], ["C", 0.1667, 0.5, 0.5057], ["C", 0.3333, 0.8333, 0.5057], ["C", 0.1667, 1.0, 0.5057], ["C", 0.3333, 0.3333, 0.5057], ["C", 0.5, 0.6667, 0.5057], ["C", 0.5, 0.1667, 0.5057], ["C", 0.6667, 0.5, 0.5057], ["C", 0.8333, 0.8333, 0.5057], ["C", 0.6667, 1.0, 0.5057], ["C", 0.8333, 0.3333, 0.5057], ["C", 0.0, 0.6667, 0.5057], ["C", 0.0, 0.1667, 0.5057], ["Si", 0.1667, 0.5, 0.4662], ["Si", 0.3333, 0.8333, 0.4662], ["Si", 0.1667, 1.0, 0.4662], ["Si", 0.3333, 0.3333, 0.4662], ["Si", 0.5, 0.6667, 0.4662], ["Si", 0.5, 0.1667, 0.4662], ["Si", 0.6667, 0.5, 0.4662], ["Si", 0.8333, 0.8333, 0.4662], ["Si", 0.6667, 1.0, 0.4662], ["Si", 0.8333, 0.3333, 0.4662], ["Si", 0.0, 0.6667, 0.4662], ["Si", 0.0, 0.1667, 0.4662], ["C", 0.1667, 0.6667, 0.453], ["C", 0.3333, 0.0, 0.453], ["C", 0.1667, 0.1667, 0.453], ["C", 0.3333, 0.5, 0.453], ["C", 0.5, 0.8333, 0.453], ["C", 0.5, 0.3333, 0.453], ["C", 0.6667, 0.6667, 0.453], ["C", 0.8333, 0.0, 0.453], ["C", 0.6667, 0.1667, 0.453], ["C", 0.8333, 0.5, 0.453], ["C", 0.0, 0.8333, 0.453], ["C", 0.0, 0.3333, 0.453], ["Si", 0.1667, 0.6667, 0.4137], ["Si", 0.3333, 0.0, 0.4137], ["Si", 0.1667, 0.1667, 0.4137], ["Si", 0.3333, 0.5, 0.4137], ["Si", 0.5, 0.8333, 0.4137], ["Si", 0.5, 0.3333, 0.4137], ["Si", 0.6667, 0.6667, 0.4137], ["Si", 0.8333, 0.0, 0.4137], ["Si", 0.6667, 0.1667, 0.4137], ["Si", 0.8333, 0.5, 0.4137], ["Si", 0.0, 0.8333, 0.4137], ["Si", 0.0, 0.3333, 0.4137], ["C", 1.0, 0.5, 0.4007], ["C", 0.1667, 0.8333, 0.4007], ["C", 0.0, 0.0, 0.4007], ["C", 0.1667, 0.3333, 0.4007], ["C", 0.3333, 0.6667, 0.4007], ["C", 0.3333, 0.1667, 0.4007], ["C", 0.5, 0.5, 0.4007], ["C", 0.6667, 0.8333, 0.4007], ["C", 0.5, 1.0, 0.4007], ["C", 0.6667, 0.3333, 0.4007], ["C", 0.8333, 0.6667, 0.4007], ["C", 0.8333, 0.1667, 0.4007], ["Si", 1.0, 0.5, 0.3612], ["Si", 0.1667, 0.8333, 0.3612], ["Si", 0.0, 0.0, 0.3612], ["Si", 0.1667, 0.3333, 0.3612], ["Si", 0.3333, 0.6667, 0.3612], ["Si", 0.3333, 0.1667, 0.3612], ["Si", 0.5, 0.5, 0.3612], ["Si", 0.6667, 0.8333, 0.3612], ["Si", 0.5, 1.0, 0.3612], ["Si", 0.6667, 0.3333, 0.3612], ["Si", 0.8333, 0.6667, 0.3612], ["Si", 0.8333, 0.1667, 0.3612], ["C", 0.1667, 0.6667, 0.3481], ["C", 0.3333, 0.0, 0.3481], ["C", 0.1667, 0.1667, 0.3481], ["C", 0.3333, 0.5, 0.3481], ["C", 0.5, 0.8333, 0.3481], ["C", 0.5, 0.3333, 0.3481], ["C", 0.6667, 0.6667, 0.3481], ["C", 0.8333, 0.0, 0.3481], ["C", 0.6667, 0.1667, 0.3481], ["C", 0.8333, 0.5, 0.3481], ["C", 0.0, 0.8333, 0.3481], ["C", 0.0, 0.3333, 0.3481], ["H", 0.1667, 0.6667, 0.3258], ["H", 0.3333, 0.0, 0.3258], ["H", 0.1667, 0.1667, 0.3258], ["H", 0.3333, 0.5, 0.3258], ["H", 0.5, 0.8333, 0.3258], ["H", 0.5, 0.3333, 0.3258], ["H", 0.6667, 0.6667, 0.3258], ["H", 0.8333, 0.0, 0.3258], ["H", 0.6667, 0.1667, 0.3258], ["H", 0.8333, 0.5, 0.3258], ["H", 0.0, 0.8333, 0.3258], ["H", 0.0, 0.3333, 0.3258], ["Si", 0.0006, 0.5137, 0.9967], ["Si", 0.1714, 0.8414, 0.0022], ["Si", 0.0001, 0.0046, 0.9999], ["Si", 0.1637, 0.3304, 0.9981], ["Si", 0.3309, 0.6683, 0.0008], ["Si", 0.3286, 0.1655, 0.0007], ["Si", 0.499, 0.5038, 0.9992], ["Si", 0.6631, 0.8352, 0.9993], ["Si", 0.4987, 0.0011, 0.0015], ["Si", 0.6573, 0.3267, 0.9972], ["Si", 0.8368, 0.6736, 0.999], ["Si", 0.835, 0.1802, 0.9989], ["C", 0.1659, 0.6698, 0.0133], ["C", 0.3362, 0.0049, 0.0152], ["C", 0.1637, 0.1687, 0.014], ["C", 0.3302, 0.4989, 0.0126], ["C", 0.4985, 0.8341, 0.0139], ["C", 0.4983, 0.3363, 0.0119], ["C", 0.668, 0.6705, 0.0125], ["C", 0.831, 0.0057, 0.0112], ["C", 0.6663, 0.1697, 0.0133], ["C", 0.8281, 0.4993, 0.0108], ["C", 0.0003, 0.8383, 0.0137], ["C", 0.0032, 0.3439, 0.0114], ["Si", 0.1661, 0.6662, 0.0524], ["Si", 0.3339, 0.0008, 0.0533], ["Si", 0.1661, 0.1671, 0.0526], ["Si", 0.3322, 0.4989, 0.052], ["Si", 0.4998, 0.8334, 0.0527], ["Si", 0.5003, 0.3343, 0.0518], ["Si", 0.6671, 0.6672, 0.052], ["Si", 0.8326, 0.0012, 0.0517], ["Si", 0.667, 0.1678, 0.0523], ["Si", 0.832, 0.4991, 0.0512], ["Si", 0.9998, 0.8344, 0.0526], ["Si", 0.0011, 0.3361, 0.0514], ["C", 0.1667, 0.5, 0.0655], ["C", 0.3333, 0.8333, 0.0655], ["C", 0.1667, 1.0, 0.0655], ["C", 0.3333, 0.3333, 0.0655], ["C", 0.5, 0.6667, 0.0655], ["C", 0.5, 0.1667, 0.0655], ["C", 0.6667, 0.5, 0.0655], ["C", 0.8333, 0.8333, 0.0655], ["C", 0.6667, 1.0, 0.0655], ["C", 0.8333, 0.3333, 0.0655], ["C", 0.0, 0.6667, 0.0655], ["C", 0.0, 0.1667, 0.0655], ["Si", 0.1667, 0.5, 0.105], ["Si", 0.3333, 0.8333, 0.105], ["Si", 0.1667, 1.0, 0.105], ["Si", 0.3333, 0.3333, 0.105], ["Si", 0.5, 0.6667, 0.105], ["Si", 0.5, 0.1667, 0.105], ["Si", 0.6667, 0.5, 0.105], ["Si", 0.8333, 0.8333, 0.105], ["Si", 0.6667, 1.0, 0.105], ["Si", 0.8333, 0.3333, 0.105], ["Si", 0.0, 0.6667, 0.105], ["Si", 0.0, 0.1667, 0.105], ["C", 0.1667, 0.6667, 0.1181], ["C", 0.3333, 0.0, 0.1181], ["C", 0.1667, 0.1667, 0.1181], ["C", 0.3333, 0.5, 0.1181], ["C", 0.5, 0.8333, 0.1181], ["C", 0.5, 0.3333, 0.1181], ["C", 0.6667, 0.6667, 0.1181], ["C", 0.8333, 0.0, 0.1181], ["C", 0.6667, 0.1667, 0.1181], ["C", 0.8333, 0.5, 0.1181], ["C", 0.0, 0.8333, 0.1181], ["C", 0.0, 0.3333, 0.1181], ["Si", 0.1667, 0.6667, 0.1574], ["Si", 0.3333, 0.0, 0.1574], ["Si", 0.1667, 0.1667, 0.1574], ["Si", 0.3333, 0.5, 0.1574], ["Si", 0.5, 0.8333, 0.1574], ["Si", 0.5, 0.3333, 0.1574], ["Si", 0.6667, 0.6667, 0.1574], ["Si", 0.8333, 0.0, 0.1574], ["Si", 0.6667, 0.1667, 0.1574], ["Si", 0.8333, 0.5, 0.1574], ["Si", 0.0, 0.8333, 0.1574], ["Si", 0.0, 0.3333, 0.1574], ["C", 1.0, 0.5, 0.1704], ["C", 0.1667, 0.8333, 0.1704], ["C", 0.0, 0.0, 0.1704], ["C", 0.1667, 0.3333, 0.1704], ["C", 0.3333, 0.6667, 0.1704], ["C", 0.3333, 0.1667, 0.1704], ["C", 0.5, 0.5, 0.1704], ["C", 0.6667, 0.8333, 0.1704], ["C", 0.5, 1.0, 0.1704], ["C", 0.6667, 0.3333, 0.1704], ["C", 0.8333, 0.6667, 0.1704], ["C", 0.8333, 0.1667, 0.1704], ["Si", 1.0, 0.5, 0.2099], ["Si", 0.1667, 0.8333, 0.2099], ["Si", 0.0, 0.0, 0.2099], ["Si", 0.1667, 0.3333, 0.2099], ["Si", 0.3333, 0.6667, 0.2099], ["Si", 0.3333, 0.1667, 0.2099], ["Si", 0.5, 0.5, 0.2099], ["Si", 0.6667, 0.8333, 0.2099], ["Si", 0.5, 1.0, 0.2099], ["Si", 0.6667, 0.3333, 0.2099], ["Si", 0.8333, 0.6667, 0.2099], ["Si", 0.8333, 0.1667, 0.2099], ["C", 0.1667, 0.6667, 0.223], ["C", 0.3333, 0.0, 0.223], ["C", 0.1667, 0.1667, 0.223], ["C", 0.3333, 0.5, 0.223], ["C", 0.5, 0.8333, 0.223], ["C", 0.5, 0.3333, 0.223], ["C", 0.6667, 0.6667, 0.223], ["C", 0.8333, 0.0, 0.223], ["C", 0.6667, 0.1667, 0.223], ["C", 0.8333, 0.5, 0.223], ["C", 0.0, 0.8333, 0.223], ["C", 0.0, 0.3333, 0.223], ["H", 0.1667, 0.6667, 0.2453], ["H", 0.3333, 0.0, 0.2453], ["H", 0.1667, 0.1667, 0.2453], ["H", 0.3333, 0.5, 0.2453], ["H", 0.5, 0.8333, 0.2453], ["H", 0.5, 0.3333, 0.2453], ["H", 0.6667, 0.6667, 0.2453], ["H", 0.8333, 0.0, 0.2453], ["H", 0.6667, 0.1667, 0.2453], ["H", 0.8333, 0.5, 0.2453], ["H", 0.0, 0.8333, 0.2453], ["H", 0.0, 0.3333, 0.2453], ["O", 0.8494, 0.3501, 0.6468], ["O", 0.4479, 0.3402, 0.7897], ["Si", 0.5883, 0.5865, 0.6628], ["O", 0.9745, 0.5574, 0.8729], ["Sn", 0.731, 0.9037, 0.7925], ["O", 0.7434, 0.7215, 0.6732], ["O", 0.4084, 0.092, 0.866], ["Si", 0.1102, 0.9426, 0.7225], ["O", 0.8661, 0.7028, 0.6062], ["O", 0.6155, 0.7206, 0.7725], ["Sn", 0.2222, 0.9891, 0.9386], ["O", 0.5897, 0.4456, 0.6484], ["O", 0.6201, 0.2455, 0.7695], ["O", 0.1691, 0.3084, 0.6055], ["Si", 0.143, 0.6323, 0.8647], ["O", 0.5, 0.6429, 0.645], ["O", 0.1746, 0.2609, 0.6995], ["O", 0.9948, 0.6508, 0.6464], ["O", 0.8997, 0.3567, 0.9111], ["Si", 0.6495, 0.6092, 0.7564], ["Si", 0.7881, 0.8106, 0.703], ["O", 0.2099, 0.6374, 0.7815], ["O", 0.3817, 0.3321, 0.842], ["O", 0.4214, 0.0949, 0.9239], ["Si", 0.6115, 0.3662, 0.7893], ["O", 0.1814, 0.1633, 0.8019], ["Si", 0.5883, 0.0788, 0.7683], ["O", 0.0043, 0.5529, 0.9631], ["O", 0.4453, 0.8597, 0.6438], ["Si", 0.8506, 0.1987, 0.6371], ["O", 0.1807, 0.8447, 0.9692], ["O", 0.3458, 0.6706, 0.6041], ["O", 0.819, 0.2192, 0.6979], ["O", 0.5543, 0.0518, 0.6952], ["Si", 0.5394, 0.4276, 0.7109], ["O", 0.1179, 0.8918, 0.793], ["O", 0.8434, 0.5589, 0.9208], ["Si", 0.5522, 0.1334, 0.9449], ["O", 0.958, 0.9028, 0.7079], ["O", 0.9856, 0.0078, 0.6013], ["Si", 0.8495, 0.4616, 0.896], ["O", 0.6997, 0.8489, 0.8315], ["O", 0.4966, 0.5274, 0.9653], ["O", 0.511, 0.9371, 0.8463], ["Si", 0.0719, 0.1547, 0.9438], ["O", 0.6585, 0.039, 0.7944], ["Si", 0.0129, 0.7844, 0.627], ["O", 0.3165, 0.152, 0.9679], ["O", 0.6939, 0.4341, 0.7027], ["Sn", 0.1123, 0.131, 0.6318], ["O", 0.8427, 0.1894, 0.6034], ["Sn", 0.0921, 0.3988, 0.7016], ["O", 0.7157, 0.5307, 0.7763], ["Si", 0.3187, 0.3195, 0.8105], ["O", 0.05, 0.9241, 0.6449], ["O", 0.2663, 0.4369, 0.8041], ["O", 0.9448, 0.1514, 0.9247], ["Sn", 0.5352, 0.2909, 0.8545], ["O", 0.4981, 0.7031, 0.8687], ["O", 0.4278, 0.7114, 0.8157], ["Si", 0.0948, 0.0238, 0.7819], ["O", 0.4967, 0.5238, 0.6911], ["O", 0.6296, 0.8324, 0.6056], ["O", 0.6287, 0.288, 0.9635], ["Si", 0.8428, 0.2181, 0.9316], ["O", 0.4333, 0.262, 0.7015], ["O", 0.5099, 0.0261, 0.6032], ["O", 0.1257, 0.8059, 0.7335], ["O", 0.1495, 0.8303, 0.6046], ["Si", 0.2693, 0.1935, 0.6884], ["O", 0.7221, 0.9205, 0.7025], ["Si", 0.2627, 0.5859, 0.8093], ["O", 0.7388, 0.6962, 0.7287], ["O", 0.2344, 0.5997, 0.8883], ["O", 0.3627, 0.1925, 0.605], ["O", 0.9741, 0.177, 0.6503], ["O", 0.1479, 0.0519, 0.7493], ["O", 0.6721, 0.1271, 0.925], ["O", 0.3467, 0.6674, 0.9669], ["Si", 0.0078, 0.508, 0.641], ["O", 0.0212, 0.5017, 0.6065], ["Si", 0.5374, 0.8016, 0.8411], ["O", 0.0748, 0.7931, 0.9232], ["Si", 0.3928, 0.9351, 0.8683], ["O", 0.6909, 0.3792, 0.8813], ["O", 0.6936, 0.073, 0.6466], ["Si", 0.5326, 0.0316, 0.6367], ["O", 0.9265, 0.9804, 0.7802], ["O", 0.4175, 0.969, 0.7648], ["O", 0.6484, 0.3383, 0.6039], ["O", 0.1201, 0.4932, 0.6605], ["Si", 0.512, 0.3367, 0.6212], ["Si", 0.4813, 0.7525, 0.6256], ["O", 0.5008, 0.0027, 0.9678], ["O", 0.6555, 0.3483, 0.8206], ["Si", 0.489, 0.6685, 0.9539], ["Sn", 0.6557, 0.2586, 0.682], ["O", 0.2888, 0.2218, 0.6547], ["O", 0.0043, 0.0159, 0.9659], ["O", 0.5142, 0.4665, 0.7418], ["O", 0.2275, 0.8087, 0.8597], ["O", 0.1634, 0.1213, 0.9217], ["O", 0.6792, 0.0587, 0.7429], ["O", 0.4253, 0.8707, 0.8969], ["O", 0.8617, 0.6944, 0.9655], ["O", 0.4948, 0.4662, 0.6037], ["Si", 0.6956, 0.0549, 0.7095], ["Si", 0.9632, 0.6619, 0.9439], ["O", 0.1488, 0.302, 0.964], ["O", 0.8455, 0.2186, 0.9659], ["O", 0.1544, 0.5645, 0.8349], ["O", 0.2167, 0.0274, 0.6969], ["Sn", 0.2171, 0.8169, 0.77], ["Si", 0.4049, 0.7085, 0.8951], ["O", 0.6358, 0.8123, 0.9654], ["O", 0.5212, 0.1748, 0.6471], ["O", 0.47, 0.6653, 0.921]]}, "structure_after_r2scan": {"lattice_angstrom": [[9.228, 5.328, 0.0], [-9.228, 5.328, 0.0], [0.0, 0.0, 47.982]], "sites_fractional": [["Si", 0.0038, 0.4982, 0.5723], ["Si", 0.1648, 0.8327, 0.5712], ["Si", 0.9979, 0.0001, 0.5686], ["Si", 0.168, 0.3277, 0.5726], ["Si", 0.3345, 0.6642, 0.5708], ["Si", 0.3377, 0.1708, 0.5707], ["Si", 0.5008, 0.499, 0.569], ["Si", 0.6614, 0.8317, 0.572], ["Si", 0.5019, 0.0026, 0.5709], ["Si", 0.6667, 0.3342, 0.5702], ["Si", 0.8395, 0.6729, 0.5724], ["Si", 0.8356, 0.1683, 0.5695], ["C", 0.1678, 0.6662, 0.5589], ["C", 0.3338, 0.0008, 0.5592], ["C", 0.1694, 0.1656, 0.5575], ["C", 0.3325, 0.4975, 0.558], ["C", 0.4985, 0.8342, 0.558], ["C", 0.5015, 0.3332, 0.5564], ["C", 0.6696, 0.6688, 0.559], ["C", 0.8282, 0.9978, 0.5577], ["C", 0.6681, 0.1684, 0.5578], ["C", 0.8367, 0.502, 0.5597], ["C", 0.0012, 0.8341, 0.557], ["C", 0.0039, 0.3339, 0.5583], ["Si", 0.1667, 0.6663, 0.5191], ["Si", 0.3329, 0.0, 0.519], ["Si", 0.1678, 0.1668, 0.5185], ["Si", 0.3323, 0.4989, 0.5187], ["Si", 0.4998, 0.8336, 0.5187], ["Si", 0.4998, 0.3328, 0.5179], ["Si", 0.6679, 0.6676, 0.519], ["Si", 0.8313, 0.9989, 0.5185], ["Si", 0.6668, 0.1669, 0.5185], ["Si", 0.8342, 0.5006, 0.5193], ["Si", 0.0, 0.833, 0.5183], ["Si", 0.0014, 0.3339, 0.5189], ["C", 0.1667, 0.5, 0.5057], ["C", 0.3333, 0.8333, 0.5057], ["C", 0.1667, 1.0, 0.5057], ["C", 0.3333, 0.3333, 0.5057], ["C", 0.5, 0.6667, 0.5057], ["C", 0.5, 0.1667, 0.5057], ["C", 0.6667, 0.5, 0.5057], ["C", 0.8333, 0.8333, 0.5057], ["C", 0.6667, 1.0, 0.5057], ["C", 0.8333, 0.3333, 0.5057], ["C", 0.0, 0.6667, 0.5057], ["C", 0.0, 0.1667, 0.5057], ["Si", 0.1667, 0.5, 0.4662], ["Si", 0.3333, 0.8333, 0.4662], ["Si", 0.1667, 1.0, 0.4662], ["Si", 0.3333, 0.3333, 0.4662], ["Si", 0.5, 0.6667, 0.4662], ["Si", 0.5, 0.1667, 0.4662], ["Si", 0.6667, 0.5, 0.4662], ["Si", 0.8333, 0.8333, 0.4662], ["Si", 0.6667, 1.0, 0.4662], ["Si", 0.8333, 0.3333, 0.4662], ["Si", 0.0, 0.6667, 0.4662], ["Si", 0.0, 0.1667, 0.4662], ["C", 0.1667, 0.6667, 0.453], ["C", 0.3333, 0.0, 0.453], ["C", 0.1667, 0.1667, 0.453], ["C", 0.3333, 0.5, 0.453], ["C", 0.5, 0.8333, 0.453], ["C", 0.5, 0.3333, 0.453], ["C", 0.6667, 0.6667, 0.453], ["C", 0.8333, 0.0, 0.453], ["C", 0.6667, 0.1667, 0.453], ["C", 0.8333, 0.5, 0.453], ["C", 0.0, 0.8333, 0.453], ["C", 0.0, 0.3333, 0.453], ["Si", 0.1667, 0.6667, 0.4137], ["Si", 0.3333, 0.0, 0.4137], ["Si", 0.1667, 0.1667, 0.4137], ["Si", 0.3333, 0.5, 0.4137], ["Si", 0.5, 0.8333, 0.4137], ["Si", 0.5, 0.3333, 0.4137], ["Si", 0.6667, 0.6667, 0.4137], ["Si", 0.8333, 0.0, 0.4137], ["Si", 0.6667, 0.1667, 0.4137], ["Si", 0.8333, 0.5, 0.4137], ["Si", 0.0, 0.8333, 0.4137], ["Si", 0.0, 0.3333, 0.4137], ["C", 1.0, 0.5, 0.4007], ["C", 0.1667, 0.8333, 0.4007], ["C", 0.0, 0.0, 0.4007], ["C", 0.1667, 0.3333, 0.4007], ["C", 0.3333, 0.6667, 0.4007], ["C", 0.3333, 0.1667, 0.4007], ["C", 0.5, 0.5, 0.4007], ["C", 0.6667, 0.8333, 0.4007], ["C", 0.5, 1.0, 0.4007], ["C", 0.6667, 0.3333, 0.4007], ["C", 0.8333, 0.6667, 0.4007], ["C", 0.8333, 0.1667, 0.4007], ["Si", 1.0, 0.5, 0.3612], ["Si", 0.1667, 0.8333, 0.3612], ["Si", 0.0, 0.0, 0.3612], ["Si", 0.1667, 0.3333, 0.3612], ["Si", 0.3333, 0.6667, 0.3612], ["Si", 0.3333, 0.1667, 0.3612], ["Si", 0.5, 0.5, 0.3612], ["Si", 0.6667, 0.8333, 0.3612], ["Si", 0.5, 1.0, 0.3612], ["Si", 0.6667, 0.3333, 0.3612], ["Si", 0.8333, 0.6667, 0.3612], ["Si", 0.8333, 0.1667, 0.3612], ["C", 0.1667, 0.6667, 0.3481], ["C", 0.3333, 0.0, 0.3481], ["C", 0.1667, 0.1667, 0.3481], ["C", 0.3333, 0.5, 0.3481], ["C", 0.5, 0.8333, 0.3481], ["C", 0.5, 0.3333, 0.3481], ["C", 0.6667, 0.6667, 0.3481], ["C", 0.8333, 0.0, 0.3481], ["C", 0.6667, 0.1667, 0.3481], ["C", 0.8333, 0.5, 0.3481], ["C", 0.0, 0.8333, 0.3481], ["C", 0.0, 0.3333, 0.3481], ["H", 0.1667, 0.6667, 0.3258], ["H", 0.3333, 0.0, 0.3258], ["H", 0.1667, 0.1667, 0.3258], ["H", 0.3333, 0.5, 0.3258], ["H", 0.5, 0.8333, 0.3258], ["H", 0.5, 0.3333, 0.3258], ["H", 0.6667, 0.6667, 0.3258], ["H", 0.8333, 0.0, 0.3258], ["H", 0.6667, 0.1667, 0.3258], ["H", 0.8333, 0.5, 0.3258], ["H", 0.0, 0.8333, 0.3258], ["H", 0.0, 0.3333, 0.3258], ["Si", 0.9998, 0.5099, 0.9969], ["Si", 0.1722, 0.838, 0.002], ["Si", 0.0001, 0.0002, 0.0003], ["Si", 0.1629, 0.3266, 0.9984], ["Si", 0.331, 0.665, 0.0011], ["Si", 0.3289, 0.1622, 0.0009], ["Si", 0.4988, 0.4994, 0.0003], ["Si", 0.6626, 0.8313, 0.9997], ["Si", 0.4987, 0.9981, 0.0018], ["Si", 0.6571, 0.3229, 0.9975], ["Si", 0.8356, 0.6689, 0.9989], ["Si", 0.8342, 0.1753, 0.9994], ["C", 0.1652, 0.6658, 0.0133], ["C", 0.3356, 0.0013, 0.0153], ["C", 0.1632, 0.165, 0.0141], ["C", 0.3289, 0.4948, 0.0129], ["C", 0.4979, 0.8311, 0.014], ["C", 0.4977, 0.3322, 0.0123], ["C", 0.668, 0.6669, 0.0129], ["C", 0.8306, 0.0017, 0.0113], ["C", 0.6659, 0.166, 0.0136], ["C", 0.8269, 0.4952, 0.0109], ["C", 0.9996, 0.8336, 0.0135], ["C", 0.0022, 0.3401, 0.0116], ["Si", 0.1663, 0.666, 0.0523], ["Si", 0.334, 0.0006, 0.0533], ["Si", 0.1665, 0.1669, 0.0526], ["Si", 0.3319, 0.4983, 0.0521], ["Si", 0.4999, 0.8332, 0.0527], ["Si", 0.5004, 0.3336, 0.0519], ["Si", 0.6676, 0.667, 0.0521], ["Si", 0.8326, 0.0005, 0.0517], ["Si", 0.6671, 0.1674, 0.0524], ["Si", 0.8319, 0.4986, 0.0512], ["Si", 0.0, 0.8338, 0.0524], ["Si", 0.0013, 0.3359, 0.0515], ["C", 0.1667, 0.5, 0.0655], ["C", 0.3333, 0.8333, 0.0655], ["C", 0.1667, 1.0, 0.0655], ["C", 0.3333, 0.3333, 0.0655], ["C", 0.5, 0.6667, 0.0655], ["C", 0.5, 0.1667, 0.0655], ["C", 0.6667, 0.5, 0.0655], ["C", 0.8333, 0.8333, 0.0655], ["C", 0.6667, 1.0, 0.0655], ["C", 0.8333, 0.3333, 0.0655], ["C", 0.0, 0.6667, 0.0655], ["C", 0.0, 0.1667, 0.0655], ["Si", 0.1667, 0.5, 0.105], ["Si", 0.3333, 0.8333, 0.105], ["Si", 0.1667, 1.0, 0.105], ["Si", 0.3333, 0.3333, 0.105], ["Si", 0.5, 0.6667, 0.105], ["Si", 0.5, 0.1667, 0.105], ["Si", 0.6667, 0.5, 0.105], ["Si", 0.8333, 0.8333, 0.105], ["Si", 0.6667, 1.0, 0.105], ["Si", 0.8333, 0.3333, 0.105], ["Si", 0.0, 0.6667, 0.105], ["Si", 0.0, 0.1667, 0.105], ["C", 0.1667, 0.6667, 0.1181], ["C", 0.3333, 0.0, 0.1181], ["C", 0.1667, 0.1667, 0.1181], ["C", 0.3333, 0.5, 0.1181], ["C", 0.5, 0.8333, 0.1181], ["C", 0.5, 0.3333, 0.1181], ["C", 0.6667, 0.6667, 0.1181], ["C", 0.8333, 0.0, 0.1181], ["C", 0.6667, 0.1667, 0.1181], ["C", 0.8333, 0.5, 0.1181], ["C", 0.0, 0.8333, 0.1181], ["C", 0.0, 0.3333, 0.1181], ["Si", 0.1667, 0.6667, 0.1574], ["Si", 0.3333, 0.0, 0.1574], ["Si", 0.1667, 0.1667, 0.1574], ["Si", 0.3333, 0.5, 0.1574], ["Si", 0.5, 0.8333, 0.1574], ["Si", 0.5, 0.3333, 0.1574], ["Si", 0.6667, 0.6667, 0.1574], ["Si", 0.8333, 0.0, 0.1574], ["Si", 0.6667, 0.1667, 0.1574], ["Si", 0.8333, 0.5, 0.1574], ["Si", 0.0, 0.8333, 0.1574], ["Si", 0.0, 0.3333, 0.1574], ["C", 1.0, 0.5, 0.1704], ["C", 0.1667, 0.8333, 0.1704], ["C", 0.0, 0.0, 0.1704], ["C", 0.1667, 0.3333, 0.1704], ["C", 0.3333, 0.6667, 0.1704], ["C", 0.3333, 0.1667, 0.1704], ["C", 0.5, 0.5, 0.1704], ["C", 0.6667, 0.8333, 0.1704], ["C", 0.5, 1.0, 0.1704], ["C", 0.6667, 0.3333, 0.1704], ["C", 0.8333, 0.6667, 0.1704], ["C", 0.8333, 0.1667, 0.1704], ["Si", 1.0, 0.5, 0.2099], ["Si", 0.1667, 0.8333, 0.2099], ["Si", 0.0, 0.0, 0.2099], ["Si", 0.1667, 0.3333, 0.2099], ["Si", 0.3333, 0.6667, 0.2099], ["Si", 0.3333, 0.1667, 0.2099], ["Si", 0.5, 0.5, 0.2099], ["Si", 0.6667, 0.8333, 0.2099], ["Si", 0.5, 1.0, 0.2099], ["Si", 0.6667, 0.3333, 0.2099], ["Si", 0.8333, 0.6667, 0.2099], ["Si", 0.8333, 0.1667, 0.2099], ["C", 0.1667, 0.6667, 0.223], ["C", 0.3333, 0.0, 0.223], ["C", 0.1667, 0.1667, 0.223], ["C", 0.3333, 0.5, 0.223], ["C", 0.5, 0.8333, 0.223], ["C", 0.5, 0.3333, 0.223], ["C", 0.6667, 0.6667, 0.223], ["C", 0.8333, 0.0, 0.223], ["C", 0.6667, 0.1667, 0.223], ["C", 0.8333, 0.5, 0.223], ["C", 0.0, 0.8333, 0.223], ["C", 0.0, 0.3333, 0.223], ["H", 0.1667, 0.6667, 0.2453], ["H", 0.3333, 0.0, 0.2453], ["H", 0.1667, 0.1667, 0.2453], ["H", 0.3333, 0.5, 0.2453], ["H", 0.5, 0.8333, 0.2453], ["H", 0.5, 0.3333, 0.2453], ["H", 0.6667, 0.6667, 0.2453], ["H", 0.8333, 0.0, 0.2453], ["H", 0.6667, 0.1667, 0.2453], ["H", 0.8333, 0.5, 0.2453], ["H", 0.0, 0.8333, 0.2453], ["H", 0.0, 0.3333, 0.2453], ["O", 0.8503, 0.3398, 0.6476], ["O", 0.4612, 0.2839, 0.79], ["Si", 0.5775, 0.5594, 0.6651], ["O", 0.9749, 0.5279, 0.871], ["Sn", 0.7636, 0.855, 0.7991], ["O", 0.7382, 0.681, 0.6756], ["O", 0.4095, 0.0553, 0.8649], ["Si", 0.1249, 0.889, 0.7232], ["O", 0.8646, 0.6958, 0.6065], ["O", 0.6351, 0.6729, 0.7801], ["Sn", 0.2213, 0.9828, 0.9388], ["O", 0.5679, 0.4183, 0.6487], ["O", 0.6459, 0.1974, 0.7728], ["O", 0.1682, 0.3057, 0.6061], ["Si", 0.1441, 0.5933, 0.8636], ["O", 0.5009, 0.629, 0.6474], ["O", 0.1188, 0.1819, 0.705], ["O", 0.9949, 0.6451, 0.6468], ["O", 0.9072, 0.347, 0.9124], ["Si", 0.6547, 0.5676, 0.7591], ["Si", 0.8016, 0.7691, 0.705], ["O", 0.2256, 0.5948, 0.7819], ["O", 0.3943, 0.2953, 0.8416], ["O", 0.4198, 0.0841, 0.9238], ["Si", 0.6285, 0.3196, 0.7902], ["O", 0.1919, 0.1256, 0.801], ["Si", 0.6415, 0.0432, 0.7711], ["O", 0.0018, 0.5474, 0.9633], ["O", 0.4503, 0.8394, 0.6451], ["Si", 0.8461, 0.1902, 0.6358], ["O", 0.1876, 0.8409, 0.9692], ["O", 0.3464, 0.6569, 0.6048], ["O", 0.8425, 0.201, 0.6984], ["O", 0.5846, 0.0193, 0.7036], ["Si", 0.517, 0.3892, 0.7136], ["O", 0.1985, 0.8821, 0.7935], ["O", 0.8475, 0.5481, 0.9191], ["Si", 0.5511, 0.1277, 0.945], ["O", 0.9654, 0.8117, 0.7097], ["O", 0.9835, 0.0021, 0.6017], ["Si", 0.8542, 0.4448, 0.8957], ["O", 0.7058, 0.8038, 0.8373], ["O", 0.497, 0.5191, 0.9664], ["O", 0.52, 0.9036, 0.847], ["Si", 0.0712, 0.1467, 0.9442], ["O", 0.7132, 0.0074, 0.7974], ["Si", 0.0114, 0.7786, 0.6268], ["O", 0.3167, 0.1456, 0.9682], ["O", 0.6638, 0.3792, 0.705], ["Sn", 0.1254, 0.1252, 0.6292], ["O", 0.8393, 0.177, 0.6032], ["Sn", 0.0609, 0.3111, 0.6856], ["O", 0.7237, 0.4788, 0.7747], ["Si", 0.3343, 0.2783, 0.8099], ["O", 0.0493, 0.9189, 0.6452], ["O", 0.2893, 0.401, 0.8039], ["O", 0.9373, 0.1326, 0.9259], ["Sn", 0.5455, 0.2544, 0.8548], ["O", 0.4841, 0.6614, 0.87], ["O", 0.438, 0.6776, 0.8167], ["Si", 0.1237, 0.976, 0.7837], ["O", 0.4857, 0.4919, 0.6932], ["O", 0.631, 0.8189, 0.6062], ["O", 0.6269, 0.2817, 0.9638], ["Si", 0.8412, 0.2061, 0.9322], ["O", 0.3922, 0.2269, 0.7085], ["O", 0.5083, 0.0184, 0.6048], ["O", 0.1774, 0.7772, 0.7335], ["O", 0.1497, 0.8271, 0.6052], ["Si", 0.241, 0.1478, 0.6916], ["O", 0.7747, 0.9088, 0.7039], ["Si", 0.2771, 0.5444, 0.8101], ["O", 0.7289, 0.6648, 0.7315], ["O", 0.2247, 0.5658, 0.8901], ["O", 0.3588, 0.1992, 0.6065], ["O", 0.9793, 0.1782, 0.65], ["O", 0.1432, 0.9943, 0.7496], ["O", 0.6713, 0.1208, 0.9252], ["O", 0.3478, 0.6604, 0.9673], ["Si", 0.0022, 0.501, 0.6401], ["O", 0.0154, 0.4934, 0.6065], ["Si", 0.5408, 0.7638, 0.8431], ["O", 0.0689, 0.789, 0.924], ["Si", 0.3932, 0.8982, 0.8671], ["O", 0.6916, 0.3536, 0.8826], ["O", 0.6958, 0.064, 0.6481], ["Si", 0.528, 0.0085, 0.6377], ["O", 0.9506, 0.8873, 0.7889], ["O", 0.4792, 0.9134, 0.7645], ["O", 0.6437, 0.3319, 0.6043], ["O", 0.1183, 0.486, 0.6599], ["Si", 0.5139, 0.3512, 0.6178], ["Si", 0.4838, 0.7333, 0.6257], ["O", 0.5022, 0.9987, 0.9681], ["O", 0.6736, 0.3142, 0.8221], ["Si", 0.4894, 0.6588, 0.9546], ["Sn", 0.6434, 0.208, 0.6857], ["O", 0.2624, 0.212, 0.6601], ["O", 0.007, 0.0082, 0.9663], ["O", 0.5084, 0.4374, 0.7448], ["O", 0.232, 0.7687, 0.8572], ["O", 0.1654, 0.1173, 0.9221], ["O", 0.7514, 0.051, 0.7462], ["O", 0.4184, 0.8393, 0.897], ["O", 0.8554, 0.6818, 0.9651], ["O", 0.5032, 0.482, 0.6027], ["Si", 0.7383, 0.0333, 0.7131], ["Si", 0.9582, 0.6519, 0.9434], ["O", 0.1449, 0.2939, 0.9644], ["O", 0.8435, 0.2114, 0.9663], ["O", 0.1654, 0.5176, 0.8355], ["O", 0.2119, 0.9859, 0.6963], ["Sn", 0.272, 0.7865, 0.7694], ["Si", 0.3956, 0.6757, 0.8961], ["O", 0.6345, 0.8047, 0.9658], ["O", 0.4983, 0.1228, 0.655], ["O", 0.4676, 0.6426, 0.922]]}, "definitions": "The barrier for holes is the channel's valence edge less the insulator's, and that for electrons is the insulator's conduction edge less the channel's. By our own rule, the glass's valence edge passes over one filled level for every 20 anions, which in oxides usually puts it 0.2 to 0.7 eV under the highest, and with nitrogen can put it further. Its conduction edge passes over up to as many empty levels that are spread over fewer than ten atoms.", "run_times": ["r²SCAN and HSE06 on the channel's crystal (8 atoms): 8 s on 16 vCPUs (Intel Xeon).", "melt, quench and vibrations of the glass with PET-MAD, 6 runs (120 atoms): 2,360 to 2,807 s each on 4 vCPUs (AMD EPYC).", "r²SCAN relaxation of the glass in the DFT code, 6 runs (120 atoms): 118 to 1,053 s each on 16 vCPUs (AMD EPYC, Intel Xeon).", "levels of the glass in the DFT code, once with HSE06 and twice with dielectric-dependent PBE0, 6 runs (120 atoms): 264 to 503 s each on 16 vCPUs (AMD EPYC, Intel Xeon).", "melt and quench of the insulator on the channel with PET-MAD, 10 runs (285 atoms): 731 to 1,757 s each on 16 vCPUs (AMD EPYC, Intel Xeon).", "r²SCAN relaxation of the stack in the DFT code, 10 runs (381 atoms): 177 to 493 s each on 16 vCPUs (AMD EPYC, Intel Xeon)."]}